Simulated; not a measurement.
{"material": "amorphous As₂₉Ge₂₂Sb₁₀Te₃₉", "family": "selector and phase-change alloys", "design": {"base": "Te", "second": "Sb", "second_percent": 10, "third": "Ge", "third_percent": 22, "fourth": "As", "fourth_percent": 29}, "nominal_atomic_percent": {"As": 29.0, "Ge": 22.0, "Sb": 10.0, "Te": 39.0}, "method": "One cell of this glass, which learned potentials quenched from the melt and DFT then relaxed. One cell's values scatter about the glass's. The melts were cooled under a load, which was chosen to bring six trial glasses near their measured densities. So fast a quench leaves more disorder than a real glass has, and the composition may really crystallise or unmix. VASP then calculated the cells in r²SCAN+rVV10 at one k-point, without spin. A cell counts as relaxed if no force is over 0.15 eV/Å. A learned potential proposes how the ions follow a strain or a field, and directions in which it slides are pinned. That can leave one cell's modulus a fifth too high. The moduli are Voigt's averages, an upper bound. Neighbours are counted within 0.4 Å of the sum of their covalent radii but not across four-membered rings, and their means are over the atoms. The mean bond length averages each kind of bond's median. The formation energy is from the elements' crystals and molecules, whose runs had their own cutoff and k-meshes, with no correction. The electrons' responses are plain r²SCAN's. The spectrum is of independent electrons on a finer mesh, with the empty bands raised by HSE06's shift. Tauc's line is fitted where α is 100,000 to 400,000 per cm. The index is at 1550 nm, from that spectrum alone. The index leaves out the defects' absorption, below the Tauc gap or under 0.25 eV in r²SCAN. A nearly gapless cell's index can be a fifth from the others'.", "check_against_measurements": {"summary": "Against measurements on chalcogenide films and glasses, this method's mean error, and its root-mean-square error in a change, were: density 3% low and 4% (32 cases, and 1 with no value); Young's modulus 14% low and 20% (32 cases); index 7% high and 11% (18 cases); dielectric constant κ 4% high and 24% (8 cases, and 2 with no value); Tauc gap 22% low and 29% (27 cases). Over amorphous materials of all sorts, they were 1% high and 2% for 50 bond lengths, and 1% high and 13% for 53 coordination numbers. Between like materials the Tauc gap did no better than predicting no change. There were too few cases to judge dielectric constant κ. No formation energy or thermal conductivity was compared.", "properties": {"density": {"bar": "met", "least_change_taken_as_resolved": "10%"}, "Young's modulus": {"bar": "missed, with an error in a change of 20%, against a bar of 13% and 44% for predicting no change", "least_change_taken_as_resolved": "22%"}, "refractive index": {"bar": "missed, with an error in a change of 11%, against a bar of 3.5% and 22% for predicting no change", "least_change_taken_as_resolved": "13%"}, "mean bond length": {"bar": "missed, with an error in a change of 2.7% among films, against a bar of 2% and 22% for predicting no change", "least_change_taken_as_resolved": "4%"}, "mean coordination number": {"bar": "missed, with an error in a change of 13% (15% among films), against a bar of 10% and 69% for predicting no change", "least_change_taken_as_resolved": "17%"}}, "failed": {"Tauc gap, between like materials": "an error in a change of 29%, against a bar of 9% and 24% for predicting no change"}}, "atoms_in_the_cell": {"As": 28, "Ge": 21, "Sb": 10, "Te": 38}, "density_g_per_cm3": 5.529, "youngs_modulus_gpa": 30.804, "mean_coordination": 2.948, "mean_bond_length_angstrom": 2.65, "formation_energy_ev_per_atom": 0.059, "refractive_index": 4.936, "tauc_gap_ev": 0.389, "bulk_modulus_gpa": 23.04, "shear_modulus_gpa": 12.06, "hse06_gap_between_levels_at_gamma_ev": 0.644, "failures": ["It gave no response to a field. The electrons didn't reach self-consistency."], "structure_from_the_learned_potential": {"cubic_cell_side_angstrom": 14.246, "positions_angstrom": {"As": [[1.76, 3.226, 3.199], [9.378, 7.784, 7.822], [5.067, 3.104, 9.484], [1.112, 3.148, 0.805], [10.149, 2.053, 6.964], [7.554, 9.288, 6.961], [10.597, 5.106, 3.789], [13.619, 7.678, 9.162], [0.12, 6.711, 3.977], [11.607, 9.267, 3.326], [13.778, 6.83, 13.687], [3.231, 8.623, 3.108], [8.835, 7.99, 10.248], [13.897, 9.696, 10.618], [13.97, 2.693, 4.499], [10.548, 7.468, 4.612], [4.235, 12.097, 1.382], [3.385, 1.38, 9.786], [1.179, 10.708, 14.02], [9.75, 10.288, 10.006], [9.096, 13.559, 12.605], [1.688, 10.336, 9.491], [5.184, 8.26, 1.596], [4.819, 3.022, 0.168], [4.53, 4.05, 12.185], [1.985, 1.77, 11.79], [3.642, 10.602, 13.782], [13.405, 8.046, 2.11]], "Ge": [[9.377, 11.144, 12.272], [1.674, 1.913, 8.106], [1.211, 9.54, 1.966], [4.683, 3.419, 5.128], [3.38, 4.95, 9.089], [3.698, 8.787, 8.75], [4.653, 13.572, 7.004], [0.827, 8.731, 12.582], [10.578, 4.329, 6.175], [13.008, 4.714, 3.346], [8.129, 13.145, 5.907], [10.295, 0.6, 10.84], [3.996, 11.845, 11.591], [2.562, 5.514, 12.704], [12.671, 7.234, 5.734], [13.091, 0.881, 3.083], [11.463, 7.64, 13.165], [3.661, 11.019, 3.771], [3.732, 1.064, 13.395], [7.589, 10.79, 8.931], [2.846, 14.112, 1.149]], "Sb": [[8.655, 3.938, 12.415], [11.159, 13.828, 0.038], [12.817, 4.115, 0.735], [9.628, 0.803, 4.667], [1.174, 10.334, 6.841], [12.536, 0.84, 7.251], [7.514, 5.825, 4.22], [9.409, 9.574, 1.584], [6.929, 12.931, 0.431], [2.6, 12.792, 9.457]], "Te": [[4.14, 10.578, 6.68], [11.58, 10.326, 13.526], [3.222, 7.855, 11.865], [12.766, 5.15, 7.308], [0.962, 13.591, 11.654], [12.019, 1.708, 12.376], [2.314, 4.049, 6.769], [11.01, 2.019, 1.823], [7.281, 13.321, 8.452], [6.95, 9.27, 3.298], [5.394, 6.541, 8.18], [7.308, 3.022, 3.916], [1.543, 7.536, 7.309], [8.602, 2.405, 10.025], [13.689, 2.405, 9.347], [3.407, 1.179, 3.325], [7.263, 10.293, 13.601], [2.178, 5.673, 1.009], [7.351, 2.296, 0.077], [12.012, 13.25, 4.557], [9.318, 10.801, 5.697], [6.48, 5.795, 12.086], [12.5, 9.343, 7.371], [0.179, 5.219, 11.585], [5.93, 2.21, 7.152], [1.584, 14.022, 6.624], [0.951, 11.465, 3.697], [8.454, 5.351, 7.393], [11.098, 6.74, 10.727], [9.26, 12.579, 2.181], [5.54, 13.947, 12.016], [5.913, 13.289, 4.574], [11.247, 13.249, 8.981], [4.926, 6.252, 5.386], [0.209, 14.243, 0.934], [5.581, 5.689, 2.144], [9.655, 6.731, 0.5], [5.692, 9.926, 10.508]]}}, "structure_relaxed_by_dft": {"cubic_cell_side_angstrom": 14.277, "positions_angstrom": {"As": [[1.795, 3.3, 3.224], [9.4, 7.71, 7.775], [5.141, 3.098, 9.557], [1.145, 2.989, 0.848], [10.132, 2.037, 6.962], [7.593, 9.277, 6.917], [10.637, 5.136, 3.829], [13.518, 7.852, 9.108], [0.153, 6.698, 3.907], [11.649, 9.264, 3.308], [13.813, 6.761, 13.656], [3.198, 8.704, 3.126], [8.815, 7.956, 10.193], [13.769, 9.802, 10.668], [14.123, 2.754, 4.641], [10.673, 7.473, 4.683], [4.309, 12.119, 1.361], [3.462, 1.36, 9.792], [1.19, 10.694, 14.027], [9.773, 10.258, 10.015], [9.124, 13.522, 12.64], [1.572, 10.405, 9.529], [5.048, 8.185, 1.549], [5.015, 3.018, 0.105], [4.592, 4.054, 12.167], [2.081, 1.827, 11.81], [3.679, 10.574, 13.821], [13.407, 8.003, 2.076]], "Ge": [[9.324, 11.095, 12.285], [1.729, 1.92, 8.099], [1.168, 9.521, 1.941], [4.818, 3.404, 5.137], [3.464, 4.968, 9.228], [3.616, 8.775, 8.776], [4.43, 13.412, 7.004], [0.725, 8.739, 12.556], [10.573, 4.351, 6.211], [13.065, 4.694, 3.454], [8.014, 13.194, 5.921], [10.244, 0.667, 10.837], [4.163, 11.805, 11.618], [2.568, 5.514, 12.709], [12.836, 7.273, 5.782], [13.227, 0.84, 3.318], [11.464, 7.565, 13.184], [3.599, 11.144, 3.693], [3.836, 1.049, 13.394], [7.616, 10.756, 8.912], [3.015, 14.195, 1.177]], "Sb": [[8.778, 4.093, 12.306], [11.232, 13.84, 14.269], [12.946, 4.059, 0.859], [9.669, 0.719, 4.684], [1.05, 10.554, 6.866], [12.528, 0.819, 7.352], [7.505, 5.927, 4.176], [9.46, 9.475, 1.543], [7.085, 13.03, 0.419], [2.583, 12.794, 9.686]], "Te": [[4.012, 10.566, 6.608], [11.538, 10.237, 13.565], [3.074, 7.882, 11.733], [12.778, 5.145, 7.331], [0.99, 13.691, 11.855], [11.724, 1.954, 12.489], [2.336, 4.182, 6.908], [11.212, 1.969, 1.937], [7.171, 13.275, 8.464], [6.878, 9.183, 3.208], [5.408, 6.621, 8.254], [7.349, 3.054, 3.892], [1.42, 7.685, 7.237], [8.7, 2.504, 9.876], [13.78, 2.37, 9.406], [3.552, 1.321, 3.352], [7.216, 10.335, 13.686], [2.19, 5.795, 0.98], [7.54, 2.308, 14.176], [12.03, 13.208, 4.721], [9.257, 10.881, 5.611], [6.467, 5.859, 12.155], [12.377, 9.505, 7.382], [0.176, 5.133, 11.582], [5.879, 2.086, 7.204], [1.495, 14.114, 6.507], [0.902, 11.531, 3.599], [8.392, 5.303, 7.416], [11.088, 6.708, 10.732], [9.497, 12.533, 2.078], [5.673, 13.951, 12.05], [5.801, 13.284, 4.546], [11.324, 13.257, 9.166], [4.949, 6.285, 5.404], [0.352, 0.208, 1.022], [5.434, 5.632, 2.224], [9.604, 6.659, 0.454], [5.74, 9.856, 10.486]]}}, "run_times": ["melt and quench on a learned NEP in LAMMPS, and an anneal on PET-MAD-S 1.6, 6 runs (97 to 103 atoms): 1,087 to 2,005 s each on 4 vCPUs (AMD EPYC).", "r²SCAN+rVV10 relaxation in VASP, 6 runs (97 to 103 atoms): 511 to 1,121 s each on 16 vCPUs (AMD EPYC).", "r²SCAN response to a field in VASP, 3 runs (97 to 103 atoms): 1,778 to 3,628 s each on 16 vCPUs (AMD EPYC, Intel Xeon).", "r²SCAN+rVV10 force constants in VASP, 3 runs (97 to 103 atoms): 539 to 649 s each on 16 vCPUs (AMD EPYC, Intel Xeon).", "r²SCAN+rVV10 elastic constants in VASP, 6 runs (97 to 103 atoms): 588 to 1,578 s each on 16 vCPUs (AMD EPYC, Intel Xeon).", "HSE06 levels in VASP, 4 runs (97 to 103 atoms): 175 to 277 s each on 16 vCPUs (AMD EPYC).", "r²SCAN optical spectrum in VASP, 4 runs (97 to 103 atoms): 337 to 862 s each on 16 vCPUs (AMD EPYC, Intel Xeon).", "r²SCAN response to a field in VASP, with no result: 7,732 s on 16 vCPUs (AMD EPYC)."]}